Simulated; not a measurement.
{"material": "amorphous SiO₂/largely crystalline HfO₂ with an oxide layer of 50% Ge and 50% Tl", "family": "dipole layers between amorphous silica and largely crystalline hafnia", "design": {"dopant": "Tl", "codopant": "Ge", "share": 50}, "added_cations_1e14_per_cm2": {"Ge": 3.63, "Tl": 3.63}, "method": "Learned potentials made this structure. NEP89 quenched the two films, and PET-MAD relaxed them, and then, with every mass set to 25 u, melted the middle of the stack at 5000 K, held it at 3200 K for 4.5 ps, cooled it to 1400 K in 9 ps and then to 100 K, and relaxed it. r²SCAN at 500 eV (PAW, Γ point, dipole correction) then relaxed it for up to 12 steps, towards 0.12 eV/Å. Atoms tagged 0 stayed where the potentials put them, and those tagged 2 moved as one body. The undoped stacks' and crystalline oxides' values were calculated beforehand in the DFT code, with the same PAW files. A threshold shift is the vacuum step of a blank, which is the same stack with a layer of HfO₂, less this stack's.", "check_against_measurements": "This method missed its check: for six elements, differences between mean shifts were 0.32 V off, where 0.25 was allowed and predicting no change gives 0.44. That supports a large change's direction, and not its size. The other quantities are unchecked. No measured shift was compared for Ge. No measured shift was compared for Tl.", "limits": "There is no silicon channel, gate metal or fixed charge, and the layer was put at the interface by hand. The potentials have no explicit long-range electrostatics. PET-MAD's energies favour large dipoles more than r²SCAN's do, so it probably exaggerates differences between layers. The slab's free faces can set its gap. The melt's height is fixed by an assumed volume for each oxide, which the added thickness mostly repeats.", "note": "This is one small glass. Its step scatters from glass to glass by 0.6 to 1.2 V, depending on the layer, so only the mean of many is a prediction. A state's shares are as the DFT code divides it among the atoms, and another division would give other shares.", "zero_of_the_shifts": "The blank only adds HfO₂ to HfO₂, which should shift nothing, yet its vacuum step lies 0.26 ± 0.05 V from that of the stack with no layer, for an unknown cause. So the zero of these shifts is unsure by about that much, and those from the blank were mostly more negative than the measured ones.", "threshold_shift_of_all_cells_V": {"mean": -0.809, "standard_error": 0.084, "cells": 128, "mean_from_the_stack_with_no_layer": -0.544}, "r2SCAN": {"vacuum_step_hafnia_less_silica_eV": 1.791, "slab_gap_eV": 2.192, "highest_filled_state_shares": {"O": 0.95, "Si": 0.0, "Hf": 0.05, "Ge": 0.0, "Tl": 0.0}, "lowest_empty_state_shares": {"O": 0.48, "Si": 0.12, "Hf": 0.0, "Ge": 0.0, "Tl": 0.4}, "threshold_shift_V": -3.252, "largest_force_left_eV_per_angstrom": 0.105, "dopants": {"Ge": {"effective_coordination_number": 3.94, "oxygen_bond_angstrom": 1.75, "share_of_its_oxygens_on_Si": 0.4, "share_of_its_oxygens_on_Hf": 0.53}, "Tl": {"effective_coordination_number": 4.76, "oxygen_bond_angstrom": 2.695, "share_of_its_oxygens_on_Si": 0.42, "share_of_its_oxygens_on_Hf": 0.58}}, "Si_O_Si_bridges": 45, "oxygens_on_one_Si": 6, "O_O_bonds": 0}, "structure_from_the_learned_potentials": {"cell_angstrom": [10.5, 10.5, 29.0], "elements": "O Si O O O O O O O O O O O Si Si Si O O Si Si O O O O Si Si O Si Si O Si O Si O O O O Si O Si Si O O O Si O O O O O Si O O O O O O O Si O Si O Si O O Si Si Si Si O O O Hf O O Hf Hf O O O O O O O O O O O O Hf O O O Hf O Hf O O O O O O Hf O Hf O O Hf Hf Hf O O Hf O O O Hf Hf O O O O Hf O Hf Hf O Hf O Hf O Hf O O Hf Hf O O O Hf O O O Hf O O O Ge Tl Ge Ge O Ge Tl O O O Tl O O Tl O", "tags": "011001110001000011001101111100011001001110000010100101100001111000110011111211222221112122211112112122211122112122221122112121221122211222111212111111111111111111", "positions_angstrom": [[9.02, 7.674, 6.029], [8.25, 1.166, 12.577], [3.593, 7.22, 10.42], [6.569, 7.898, 8.639], [5.704, 0.952, 7.681], [5.686, 8.611, 11.468], [7.714, 8.238, 13.29], [2.641, 1.92, 9.347], [7.184, 9.766, 6.092], [5.627, 4.313, 5.463], [6.888, 3.154, 7.348], [0.823, 2.99, 11.786], [9.786, 10.264, 5.989], [10.114, 6.482, 6.367], [3.222, 9.884, 6.31], [6.782, 3.162, 5.72], [10.179, 7.789, 12.384], [9.981, 5.127, 12.366], [4.653, 4.762, 6.729], [9.652, 3.538, 6.004], [5.862, 6.152, 10.448], [1.163, 6.27, 10.666], [3.261, 10.345, 7.862], [5.21, 2.761, 9.702], [8.833, 8.676, 12.202], [2.502, 6.241, 9.733], [1.976, 9.959, 10.205], [0.513, 6.41, 12.166], [9.175, 4.836, 8.626], [6.327, 1.685, 5.229], [5.993, 0.391, 6.157], [6.801, 10.221, 9.81], [2.853, 10.183, 11.589], [0.166, 2.249, 5.862], [3.303, 5.57, 6.304], [0.935, 3.131, 16.148], [5.41, 5.811, 7.695], [2.508, 6.942, 6.722], [2.836, 8.889, 12.504], [3.568, 3.148, 9.946], [7.645, 8.9, 9.324], [2.224, 7.022, 8.314], [3.272, 8.268, 6.229], [9.987, 6.098, 7.959], [8.67, 9.215, 6.52], [1.891, 0.118, 5.688], [8.399, 8.345, 10.639], [4.352, 3.371, 7.566], [4.337, 0.202, 11.106], [10.084, 5.055, 5.557], [0.534, 0.724, 6.392], [9.728, 4.16, 9.983], [1.067, 7.062, 6.01], [2.154, 0.875, 12.388], [9.382, 1.296, 19.071], [8.748, 9.251, 8.141], [8.274, 3.358, 5.148], [9.363, 3.619, 7.587], [5.638, 2.512, 8.154], [2.468, 2.902, 13.958], [5.871, 10.202, 11.182], [4.516, 6.7, 12.824], [9.918, 3.714, 11.542], [4.597, 10.316, 5.589], [0.81, 0.624, 8.021], [6.348, 6.304, 8.895], [2.218, 2.484, 12.447], [4.938, 7.171, 11.328], [2.168, 0.381, 8.911], [7.698, 5.417, 8.89], [6.723, 0.684, 12.176], [3.052, 4.686, 9.548], [4.134, 9.282, 16.502], [0.473, 6.229, 19.711], [7.297, 8.618, 19.94], [2.005, 0.759, 23.419], [0.858, 10.199, 17.126], [2.221, 8.762, 17.672], [3.754, 7.158, 23.851], [3.754, 9.964, 23.792], [7.252, 9.966, 23.799], [7.256, 1.908, 23.85], [3.754, 4.715, 23.797], [9.137, 10.311, 12.25], [7.328, 3.487, 20.2], [3.0, 6.304, 19.105], [8.994, 4.762, 21.843], [4.382, 0.344, 17.713], [9.003, 7.483, 22.036], [9.003, 0.761, 23.422], [5.503, 10.01, 21.838], [4.06, 1.019, 20.087], [7.34, 7.395, 16.117], [5.192, 10.014, 19.57], [0.226, 8.875, 20.223], [2.004, 6.009, 23.424], [7.308, 1.787, 16.615], [5.573, 9.417, 15.08], [8.993, 10.01, 21.838], [8.772, 2.519, 11.734], [7.252, 4.717, 23.805], [5.503, 4.761, 21.842], [5.505, 0.76, 23.423], [7.0, 0.482, 19.356], [5.649, 4.611, 19.674], [3.7, 8.683, 20.219], [3.754, 1.906, 23.849], [0.255, 3.346, 22.324], [7.548, 2.216, 18.603], [1.964, 7.949, 19.514], [2.002, 4.757, 21.841], [7.182, 5.974, 19.988], [3.756, 8.595, 22.321], [2.005, 2.231, 22.032], [5.504, 7.482, 22.038], [2.002, 10.006, 21.836], [0.207, 2.644, 18.074], [9.107, 5.199, 19.664], [0.252, 9.965, 23.789], [0.255, 7.158, 23.849], [2.213, 0.357, 15.64], [8.988, 3.778, 18.11], [0.255, 8.594, 22.32], [3.794, 3.749, 20.178], [7.254, 3.351, 22.326], [8.966, 9.857, 19.626], [7.256, 7.159, 23.852], [3.755, 3.346, 22.323], [0.176, 3.637, 20.103], [3.654, 2.132, 18.528], [0.256, 1.906, 23.848], [9.003, 6.012, 23.427], [5.506, 2.233, 22.038], [8.794, 6.524, 18.174], [6.904, 7.174, 18.301], [5.505, 6.01, 23.428], [9.004, 2.234, 22.036], [0.253, 4.716, 23.795], [3.222, 7.884, 15.192], [1.948, 4.812, 19.827], [5.575, 2.966, 18.401], [2.004, 7.48, 22.034], [3.707, 2.641, 16.416], [7.254, 8.6, 22.324], [1.573, 1.056, 18.31], [3.422, 3.096, 11.554], [5.653, 5.657, 17.978], [3.089, 7.497, 13.544], [2.548, 5.321, 16.324], [7.134, 8.662, 14.958], [2.273, 2.162, 15.558], [9.713, 9.304, 17.851], [8.492, 0.991, 15.665], [9.841, 7.091, 16.222], [5.324, 8.529, 17.903], [8.444, 9.793, 15.3], [10.032, 1.158, 16.448], [9.003, 1.422, 9.214], [2.057, 3.544, 18.332], [8.367, 1.725, 14.068], [5.817, 3.933, 15.826], [1.713, 6.408, 13.265]]}, "structure_after_r2SCAN": {"cell_angstrom": [10.5, 10.5, 29.0], "elements": "O Si O O O O O O O O O O O Si Si Si O O Si Si O O O O Si Si O Si Si O Si O Si O O O O Si O Si Si O O O Si O O O O O Si O O O O O O O Si O Si O Si O O Si Si Si Si O O O Hf O O Hf Hf O O O O O O O O O O O O Hf O O O Hf O Hf O O O O O O Hf O Hf O O Hf Hf Hf O O Hf O O O Hf Hf O O O O Hf O Hf Hf O Hf O Hf O Hf O O Hf Hf O O O Hf O O O Hf O O O Ge Tl Ge Ge O Ge Tl O O O Tl O O Tl O", "tags": "011001110001000011001101111100011001001110000010100101100001111000110011111211222221112122211112112122211122112122221122112121221122211222111212111111111111111111", "positions_angstrom": [[9.02, 7.674, 6.029], [8.293, 1.127, 12.587], [3.618, 7.207, 10.389], [6.569, 7.898, 8.639], [5.704, 0.952, 7.681], [5.708, 8.595, 11.436], [7.776, 8.15, 13.212], [2.656, 1.921, 9.315], [7.184, 9.766, 6.092], [5.627, 4.313, 5.463], [6.888, 3.154, 7.348], [0.855, 2.999, 11.744], [9.786, 10.264, 5.989], [10.114, 6.482, 6.367], [3.222, 9.884, 6.31], [6.782, 3.162, 5.72], [10.264, 7.801, 12.288], [9.999, 5.129, 12.35], [4.653, 4.762, 6.729], [9.652, 3.538, 6.004], [5.866, 6.135, 10.437], [1.176, 6.216, 10.627], [3.261, 10.345, 7.862], [5.22, 2.765, 9.693], [8.884, 8.638, 12.156], [2.522, 6.227, 9.727], [1.994, 9.951, 10.191], [0.552, 6.394, 12.141], [9.175, 4.836, 8.626], [6.327, 1.685, 5.229], [5.993, 0.391, 6.157], [6.815, 10.219, 9.81], [2.87, 10.171, 11.585], [0.166, 2.249, 5.862], [3.303, 5.57, 6.304], [1.07, 3.079, 16.135], [5.41, 5.811, 7.695], [2.508, 6.942, 6.722], [2.873, 8.861, 12.466], [3.574, 3.146, 9.938], [7.648, 8.894, 9.329], [2.224, 7.022, 8.314], [3.272, 8.268, 6.229], [9.987, 6.098, 7.959], [8.67, 9.215, 6.52], [1.891, 0.118, 5.688], [8.426, 8.299, 10.595], [4.352, 3.371, 7.566], [4.357, 0.191, 11.092], [10.084, 5.055, 5.557], [0.534, 0.724, 6.392], [9.714, 4.143, 9.977], [1.067, 7.062, 6.01], [2.158, 0.878, 12.339], [9.583, 1.141, 18.988], [8.748, 9.251, 8.141], [8.274, 3.358, 5.148], [9.363, 3.619, 7.587], [5.638, 2.512, 8.154], [2.53, 2.89, 13.935], [5.889, 10.192, 11.197], [4.529, 6.674, 12.8], [9.938, 3.71, 11.551], [4.597, 10.316, 5.589], [0.81, 0.624, 8.021], [6.348, 6.304, 8.895], [2.239, 2.484, 12.445], [4.951, 7.16, 11.324], [2.168, 0.381, 8.911], [7.698, 5.417, 8.89], [6.752, 0.675, 12.176], [3.074, 4.677, 9.503], [4.319, 9.185, 16.518], [0.631, 6.093, 19.679], [7.523, 8.468, 19.84], [2.205, 0.614, 23.358], [1.049, 10.092, 17.056], [2.433, 8.692, 17.642], [3.954, 7.013, 23.79], [3.954, 9.82, 23.73], [7.453, 9.822, 23.738], [7.456, 1.764, 23.789], [3.955, 4.571, 23.736], [9.153, 10.284, 12.153], [7.529, 3.361, 20.144], [3.128, 6.182, 18.963], [9.195, 4.618, 21.782], [4.592, 0.253, 17.653], [9.203, 7.339, 21.974], [9.204, 0.617, 23.36], [5.703, 9.866, 21.777], [4.241, 0.9, 20.026], [7.515, 7.28, 16.065], [5.387, 9.901, 19.546], [0.424, 8.749, 20.144], [2.205, 5.865, 23.363], [7.442, 1.542, 16.618], [5.706, 9.273, 15.006], [9.194, 9.866, 21.776], [8.801, 2.503, 11.738], [7.452, 4.573, 23.744], [5.704, 4.617, 21.781], [5.706, 0.616, 23.362], [7.203, 0.365, 19.413], [5.841, 4.482, 19.623], [3.919, 8.537, 20.15], [3.954, 1.761, 23.788], [0.455, 3.202, 22.262], [7.736, 2.062, 18.59], [2.162, 7.843, 19.479], [2.202, 4.613, 21.78], [7.372, 5.844, 19.933], [3.956, 8.451, 22.259], [2.205, 2.087, 21.971], [5.705, 7.338, 21.977], [2.202, 9.862, 21.775], [0.387, 2.537, 18.042], [9.284, 5.048, 19.618], [0.452, 9.821, 23.728], [0.455, 7.013, 23.788], [2.325, 0.309, 15.54], [9.144, 3.616, 18.052], [0.455, 8.45, 22.258], [3.984, 3.635, 20.106], [7.455, 3.207, 22.265], [9.171, 9.718, 19.574], [7.456, 7.015, 23.791], [3.955, 3.202, 22.262], [0.365, 3.501, 20.026], [3.844, 2.027, 18.482], [0.456, 1.762, 23.787], [9.203, 5.867, 23.366], [5.707, 2.089, 21.976], [8.973, 6.346, 18.088], [7.103, 7.047, 18.259], [5.706, 5.866, 23.366], [9.205, 2.09, 21.974], [0.453, 4.571, 23.733], [3.256, 7.879, 15.171], [2.123, 4.696, 19.778], [5.776, 2.855, 18.328], [2.204, 7.336, 21.973], [3.871, 2.534, 16.349], [7.454, 8.456, 22.262], [1.768, 0.951, 18.221], [3.434, 3.097, 11.532], [5.799, 5.56, 17.944], [3.116, 7.479, 13.544], [3.02, 5.254, 16.435], [7.273, 8.544, 14.926], [2.393, 2.11, 15.538], [9.896, 9.177, 17.756], [8.658, 0.838, 15.648], [10.058, 6.995, 16.214], [5.534, 8.424, 17.853], [8.607, 9.674, 15.155], [10.216, 1.037, 16.349], [9.011, 1.412, 9.303], [2.253, 3.434, 18.279], [8.482, 1.646, 14.071], [6.089, 3.756, 15.836], [1.768, 6.381, 13.2]]}, "run_times": ["melt and quench of 2 cells with the learned potential PET-MAD, 64 runs (162 atoms): 2,270 to 5,699 s each on 4 vCPUs (AMD EPYC, Intel Xeon).", "r²SCAN relaxation, 128 runs (162 atoms): 89 to 699 s each on 16 vCPUs (AMD EPYC, Intel Xeon).", "HSE06 single point, 4 runs (162 atoms): 408 to 1,136 s each on 16 vCPUs (AMD EPYC, Intel Xeon)."]}